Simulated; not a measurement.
{"formula": "NaHg2AcF8", "space_group": "P2/m", "property": "orbital make-up of the electronic states", "method": {"name": "r²SCAN, with Löwdin's projections of the states", "program": "our DFT code", "known_error": "In our tests on 61 crystals, our DFT code and VASP agreed within 0.05 eV on a centre and 1 point on a share nine times in ten, but another choice of orbitals often changes a share by 10 to 60% of itself, and typically moves a centre by 0.1 eV, or by 0.3 for an early metal's d and 0.7 for a metal's p."}, "notes": ["Our DFT code projects the states on free atoms' orbitals, made orthogonal by Löwdin's method, and our own script averages over energy, so counts and shares are approximate.", "A shell's centre is the mean energy of the middle 80% of its filled states, over all its element's atoms, and its marks are the means around their 10% and 90% points. Its count includes its share of the bonds, so a formally empty shell has one too.", "What a shell has below the lowest energy that is counted, as in the 2s bands of N, O and F, is left out, so its count can be short.", "Energies are from the valence-band top, and states are counted down to −12 eV, or −17 for Hg 5d. A shell may have gaps between its marks, so its centre is a mean and needn't be a level. Weight in a distant band can pull a mark far out, and the centre too.", "The shares of the highest filled and the lowest empty state are means over any states that are degenerate with them. Those within 0.3 eV can differ, since a flatter band nearby can outweigh that state.", "The d shell of Ac is wide enough to take in part of the neighbours' states, so its weight in the filled states can be too high.", "The f shell of Ac is empty in the free atom, so its count is mixed in from other states, and its weight in the filled states depends much on the projection.", "These states are calculated without spin–orbit coupling, which would split Hg 5d.", "The remaining notes are on the crystal's structure and ground state.", "The gap of a halide in r²SCAN is typically 25 to 35% too narrow, by our tests.", "With spin–orbit coupling a gap in r²SCAN is usually too narrow, so it needn't be nearer the real one than the gap without."], "caution": "Some of these results are doubtful; see the notes after them.", "structure": {"cell": {"a": 5.603, "b": 4.045, "c": 8.225, "beta": 90.66}, "sites": [["Na", "1a", 0, 0, 0], ["Hg", "2n", 0.4706, 0.5, 0.7843], ["Ac", "1c", 0, 0, 0.5], ["F", "2m", 0.2153, 0, 0.7678], ["F", "2m", 0.3045, 0, 0.2844], ["F", "2n", 0.2476, 0.5, 0.0248], ["F", "2n", 0.2538, 0.5, 0.5387]], "relaxed_in": "r²SCAN", "starting_structure": "a calculated one from the Alexandria database"}, "values": {"filled_shells": {"Hg 5d": {"electrons_per_atom": 9.9, "centre_eV": -3.47, "lower_mark_eV": -4.5, "upper_mark_eV": -0.8}, "Ac 6d": {"electrons_per_atom": 0.9, "centre_eV": -2.87, "lower_mark_eV": -4.4, "upper_mark_eV": -1.3}, "Ac 5f": {"electrons_per_atom": 0.4, "centre_eV": -2.41, "lower_mark_eV": -4.2, "upper_mark_eV": -0.9}, "F 2p": {"electrons_per_atom": 5.6, "centre_eV": -1.95, "lower_mark_eV": -4.0, "upper_mark_eV": -0.6}}, "shares_within_0.3_eV_of_the_valence_band_top_percent": {"F 2p": 72, "Hg 5d": 26, "the rest": 1}, "shares_within_0.3_eV_of_the_conduction_band_bottom_percent": {"F 2p": 14, "Ac 6d": 1, "Hg 5d": 1, "the rest": 84}, "shares_of_the_highest_filled_state_percent": {"F 2p": 72, "Hg 5d": 27, "the rest": 1}, "shares_of_the_lowest_empty_state_percent": {"F 2p": 11, "Ac 6d": 1, "Hg 5d": 1, "the rest": 87}}, "ground_state": {"method": "r²SCAN", "program": "our DFT code", "energy_above_hull_meV_per_atom": 66, "magnetic_order": "none"}, "notes_on_the_results": {"notes": ["The rest of the states lies in shells that aren't named, such as most elements' outer s, or in no orbital, as between the atoms. At the conduction-band bottom it is so large that the named shells are a poor description. Most metals' empty p shells aren't projected on, so their neighbours' counts and shares take in part of that weight.", "The remaining notes are on the crystal's structure and ground state.", "The crystal's relaxation began in space group P-1 with 12 atoms in the primitive cell, and ended within 0.03 Å of the higher symmetry of space group P2/m."]}, "run_times": {"this_property": ["Our DFT code, r²SCAN single point with density of states (12 atoms, 90 k-points, 980-point k-mesh for the density of states): 69 s on 16 vCPUs (Intel Xeon)."]}}